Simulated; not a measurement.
{"formula": "K3InSb2", "space_group": "Ibam", "property": "Bader charges", "method": {"name": "r²SCAN+rVV10, with Bader's analysis of the density", "program": "our DFT code", "known_error": "In our tests on over 100 crystals, our DFT code's and VASP's mean charges of an element differed by 0.01 e in the median, and by about 0.3 e at most, in perchlorates, where our DFT code's match a calculation with all the electrons."}, "notes": ["Sites are numbered by element in the order of the structure's list, and are given only where an element's atoms differ by 0.05 e or more.", "A Bader charge is not an oxidation state: in a salt it's usually smaller, and in an alloy it also counts how the atoms share the space.", "Our own script averages the atoms' charges, and gives any maximum of the density on a bond between two like atoms of a non-metal or metalloid to those atoms.", "The values leave out spin–orbit coupling.", "The remaining notes are on the crystal's structure and ground state.", "Without spin–orbit coupling, a narrow gap in r²SCAN+rVV10 of a compound of Sb, Te, Hg or Tl can be too wide as well as too narrow.", "With spin–orbit coupling a gap in r²SCAN+rVV10 is usually too narrow, so it needn't be nearer the real one than the gap without."], "values": {"mean_charges_e": {"K": 0.75, "In": 0.38, "Sb": -1.32}, "charges_of_unlike_sites_e": {"K1": 0.72, "K2": 0.77}, "mean_basin_volumes_Å3": {"K": 26.2, "In": 25.9, "Sb": 63.1}}, "structure": {"cell": {"a": 8.242, "b": 15.346, "c": 7.378}, "sites": [["K", "4a", 0, 0, 0.25], ["K", "8j", 0.2035, 0.3248, 0], ["In", "4b", 0.5, 0, 0.25], ["Sb", "8j", 0.1975, 0.6017, 0]], "relaxed_in": "r²SCAN+rVV10", "starting_structure": "a calculated one, made by putting other elements into a structure from the Materials Project or the Crystallography Open Database and relaxing it with the learned potential PET-OMat"}, "ground_state": {"method": "r²SCAN+rVV10", "program": "our DFT code", "energy_above_hull_meV_per_atom": 0, "magnetic_order": "none"}, "run_times": {"this_property": ["Our DFT code, r²SCAN+rVV10 single point with Bader charges (12 atoms, 96 k-points): 65 s on 4 vCPUs (Intel Xeon)."]}}